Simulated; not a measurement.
{"material": "amorphous SiO₂/largely crystalline HfO₂ with an oxide layer of 50% Be and 50% Ra", "family": "dipole layers between amorphous silica and largely crystalline hafnia", "design": {"dopant": "Ra", "codopant": "Be", "share": 50}, "added_cations_1e14_per_cm2": {"Be": 3.63, "Ra": 3.63}, "method": "Learned potentials made this structure. NEP89 quenched the two films, and PET-MAD relaxed them, and then, with every mass set to 25 u, melted the middle of the stack at 5000 K, held it at 3200 K for 4.5 ps, cooled it to 1400 K in 9 ps and then to 100 K, and relaxed it. r²SCAN at 500 eV (PAW, Γ point, dipole correction) then relaxed it for up to 12 steps, towards 0.12 eV/Å. Atoms tagged 0 stayed where the potentials put them, and those tagged 2 moved as one body. The undoped stacks' and crystalline oxides' values were calculated beforehand in the DFT code, with the same PAW files. A threshold shift is the vacuum step of a blank, which is the same stack with a layer of HfO₂, less this stack's.", "check_against_measurements": "This method missed its check: for six elements, differences between mean shifts were 0.32 V off, where 0.25 was allowed and predicting no change gives 0.44. That supports a large change's direction, and not its size. The other quantities are unchecked. No measured shift was compared for Be. No measured shift was compared for Ra.", "limits": "There is no silicon channel, gate metal or fixed charge, and the layer was put at the interface by hand. The potentials have no explicit long-range electrostatics. PET-MAD's energies favour large dipoles more than r²SCAN's do, so it probably exaggerates differences between layers. The slab's free faces can set its gap. The melt's height is fixed by an assumed volume for each oxide, which the added thickness mostly repeats.", "note": "This is one small glass. Its step scatters from glass to glass by 0.6 to 1.2 V, depending on the layer, so only the mean of many is a prediction. A state's shares are as the DFT code divides it among the atoms, and another division would give other shares.", "zero_of_the_shifts": "The blank only adds HfO₂ to HfO₂, which should shift nothing, yet its vacuum step lies 0.26 ± 0.05 V from that of the stack with no layer, for an unknown cause. So the zero of these shifts is unsure by about that much, and those from the blank were mostly more negative than the measured ones.", "threshold_shift_of_all_cells_V": {"mean": -0.628, "standard_error": 0.077, "cells": 128, "mean_from_the_stack_with_no_layer": -0.363}, "r2SCAN": {"vacuum_step_hafnia_less_silica_eV": -0.514, "slab_gap_eV": 3.707, "highest_filled_state_shares": {"O": 0.93, "Si": 0.0, "Hf": 0.05, "Ra": 0.02, "Be": 0.0}, "lowest_empty_state_shares": {"O": 0.64, "Si": 0.25, "Hf": 0.02, "Ra": 0.06, "Be": 0.03}, "threshold_shift_V": -0.402, "largest_force_left_eV_per_angstrom": 0.221, "dopants": {"Be": {"effective_coordination_number": 2.99, "oxygen_bond_angstrom": 1.577, "share_of_its_oxygens_on_Si": 0.77, "share_of_its_oxygens_on_Hf": 0.23}, "Ra": {"effective_coordination_number": 5.84, "oxygen_bond_angstrom": 2.783, "share_of_its_oxygens_on_Si": 0.32, "share_of_its_oxygens_on_Hf": 0.68}}, "Si_O_Si_bridges": 44, "oxygens_on_one_Si": 8, "O_O_bonds": 0}, "structure_from_the_learned_potentials": {"cell_angstrom": [10.5, 10.5, 29.0], "elements": "O O O O O O O O O O Si O O Si O Si O Si Si Si O O Si O Si Si O O O O O O O O O Si Si Si Si O O O O Si Si Si Si O O O O O O Si O Si Si Si O Si Si O O O Si O O O O O O O O O Hf O O Hf O O O O Hf Hf O Hf Hf O O O O O O O Hf Hf Hf O O O Hf O O O O Hf O O O O O Hf Hf O O O O Hf O O O Hf Hf O O Hf Hf O O O Hf O Hf O O Hf Hf O Hf O Hf O O O O Ra Be Ra O Be O O O O Be O Ra Ra O Be", "tags": "1111110101100110011011001100011111101000000011001010110101000101010000002122121222221111211211111221122111122212122222112121221122222111112122111111111111111111", "positions_angstrom": [[6.561, 1.304, 13.252], [1.776, 6.748, 11.116], [10.056, 8.1, 12.177], [1.482, 0.478, 9.918], [9.83, 5.641, 11.223], [9.962, 3.67, 13.228], [4.453, 9.65, 6.825], [9.492, 1.026, 13.26], [8.537, 1.467, 6.376], [8.282, 7.521, 10.391], [2.34, 6.091, 12.456], [7.376, 3.233, 5.063], [0.946, 4.693, 7.065], [3.947, 4.031, 11.136], [5.804, 0.102, 10.636], [6.876, 3.673, 8.987], [5.668, 2.308, 6.588], [6.609, 2.869, 12.546], [1.745, 2.065, 10.303], [7.638, 4.477, 6.104], [7.526, 4.818, 10.023], [6.986, 2.121, 9.383], [7.037, 1.801, 5.849], [3.736, 7.984, 8.884], [0.182, 2.191, 13.077], [0.035, 10.339, 9.504], [4.227, 7.091, 6.477], [0.634, 2.072, 6.657], [2.06, 8.692, 6.958], [7.726, 9.737, 12.234], [3.104, 4.645, 12.417], [3.965, 5.322, 10.117], [7.941, 2.34, 11.706], [0.732, 2.257, 11.554], [8.634, 5.862, 13.603], [10.15, 5.696, 7.089], [8.857, 8.764, 11.363], [1.544, 3.213, 7.394], [5.978, 0.838, 9.236], [6.539, 0.26, 5.472], [0.088, 8.867, 8.791], [5.784, 6.479, 8.454], [7.687, 3.846, 7.602], [4.573, 2.698, 7.714], [4.961, 7.468, 12.621], [4.617, 6.763, 9.592], [0.469, 8.68, 7.209], [9.09, 5.178, 5.964], [5.163, 7.357, 10.999], [5.279, 3.87, 8.629], [0.894, 5.867, 13.315], [10.352, 9.984, 6.433], [5.406, 3.456, 11.62], [8.044, 0.912, 12.544], [9.738, 0.863, 8.564], [9.9, 5.242, 12.88], [5.798, 6.813, 6.847], [8.713, 5.947, 9.982], [4.536, 1.378, 8.67], [9.944, 0.983, 6.963], [3.575, 8.362, 7.295], [5.96, 6.504, 13.406], [6.461, 5.6, 6.018], [1.254, 1.971, 14.215], [6.073, 9.755, 6.688], [3.189, 2.646, 10.764], [9.519, 5.755, 8.582], [6.605, 8.215, 6.536], [3.15, 3.108, 7.054], [6.627, 10.364, 8.104], [1.504, 2.949, 8.982], [10.481, 7.232, 6.692], [4.711, 1.249, 22.119], [1.09, 7.773, 18.174], [1.209, 7.97, 23.509], [1.206, 9.224, 21.926], [6.244, 1.056, 16.39], [6.457, 5.386, 22.408], [9.99, 7.919, 20.052], [1.211, 6.499, 22.121], [6.457, 4.011, 23.879], [8.205, 9.226, 21.926], [9.958, 5.388, 22.409], [4.71, 2.719, 23.51], [8.285, 10.297, 18.172], [1.232, 4.0, 19.86], [9.863, 1.118, 18.334], [9.975, 5.144, 20.303], [8.208, 6.502, 22.119], [6.501, 5.439, 16.398], [1.205, 0.043, 18.312], [1.212, 3.973, 21.929], [5.134, 7.59, 18.577], [8.14, 2.351, 18.143], [2.963, 6.522, 18.339], [1.189, 9.074, 19.774], [3.043, 1.103, 18.341], [2.96, 1.571, 23.936], [2.958, 4.012, 23.887], [2.666, 1.59, 16.456], [8.206, 3.635, 19.82], [9.954, 1.573, 23.936], [2.96, 6.823, 23.937], [6.401, 5.102, 20.163], [4.75, 2.365, 18.204], [6.475, 6.056, 18.248], [2.714, 2.635, 19.611], [6.458, 9.263, 23.884], [8.209, 1.254, 22.11], [4.708, 6.501, 22.117], [2.981, 10.407, 20.248], [9.956, 0.136, 22.409], [4.669, 3.728, 19.786], [6.457, 6.82, 23.936], [9.958, 6.822, 23.935], [4.714, 9.226, 21.924], [4.706, 3.974, 21.928], [2.958, 0.137, 22.409], [6.453, 10.074, 20.146], [10.157, 2.662, 19.62], [1.207, 1.249, 22.126], [4.584, 9.07, 19.828], [4.71, 7.97, 23.508], [9.933, 10.438, 20.234], [2.959, 9.264, 23.878], [8.208, 2.72, 23.505], [6.471, 1.14, 18.293], [6.45, 2.557, 20.005], [8.208, 3.978, 21.923], [6.463, 1.57, 23.933], [8.208, 7.971, 23.51], [9.957, 4.014, 23.88], [6.461, 0.134, 22.408], [3.175, 7.135, 16.508], [1.272, 5.205, 18.27], [9.914, 6.46, 18.536], [8.33, 9.094, 19.799], [8.332, 4.981, 18.37], [1.208, 2.722, 23.513], [4.596, 10.265, 18.187], [2.959, 5.384, 22.413], [9.953, 9.264, 23.881], [2.992, 5.112, 20.322], [9.842, 6.412, 16.568], [4.504, 5.023, 18.22], [5.396, 9.104, 15.827], [7.094, 5.531, 13.626], [0.89, 8.065, 15.604], [3.41, 7.115, 13.137], [1.295, 1.774, 15.764], [2.911, 7.888, 19.889], [9.485, 10.102, 10.695], [5.227, 9.033, 12.95], [10.49, 1.794, 16.59], [0.351, 7.043, 11.418], [7.921, 7.512, 18.61], [4.597, 3.619, 15.768], [8.828, 4.003, 15.977], [6.842, 3.954, 13.703], [5.988, 9.876, 11.916]]}, "structure_after_r2SCAN": {"cell_angstrom": [10.5, 10.5, 29.0], "elements": "O O O O O O O O O O Si O O Si O Si O Si Si Si O O Si O Si Si O O O O O O O O O Si Si Si Si O O O O Si Si Si Si O O O O O O Si O Si Si Si O Si Si O O O Si O O O O O O O O O Hf O O Hf O O O O Hf Hf O Hf Hf O O O O O O O Hf Hf Hf O O O Hf O O O O Hf O O O O O Hf Hf O O O O Hf O O O Hf Hf O O Hf Hf O O O Hf O Hf O O Hf Hf O Hf O Hf O O O O Ra Be Ra O Be O O O O Be O Ra Ra O Be", "tags": "1111110101100110011011001100011111101000000011001010110101000101010000002122121222221111211211111221122111122212122222112121221122222111112122111111111111111111", "positions_angstrom": [[6.457, 1.32, 13.121], [1.644, 6.805, 11.052], [9.93, 8.103, 12.292], [1.521, 0.46, 9.85], [9.713, 5.633, 11.282], [10.068, 3.664, 13.218], [4.453, 9.65, 6.825], [9.423, 1.09, 13.222], [8.537, 1.467, 6.376], [8.298, 7.566, 10.35], [2.272, 6.12, 12.35], [7.376, 3.233, 5.063], [0.946, 4.693, 7.065], [3.886, 4.048, 11.089], [5.777, 0.105, 10.622], [6.876, 3.673, 8.987], [5.668, 2.308, 6.588], [6.544, 2.949, 12.536], [1.756, 2.034, 10.278], [7.638, 4.477, 6.104], [7.506, 4.836, 9.988], [6.989, 2.12, 9.376], [7.037, 1.801, 5.849], [3.736, 7.984, 8.884], [0.195, 2.164, 13.014], [0.054, 10.334, 9.498], [4.227, 7.091, 6.477], [0.634, 2.072, 6.657], [2.06, 8.692, 6.958], [7.699, 9.818, 12.167], [2.963, 4.645, 12.306], [3.88, 5.322, 10.036], [7.91, 2.459, 11.716], [0.689, 2.201, 11.475], [8.534, 5.715, 13.736], [10.15, 5.696, 7.089], [8.836, 8.794, 11.373], [1.544, 3.213, 7.394], [5.978, 0.838, 9.236], [6.539, 0.26, 5.472], [0.088, 8.867, 8.791], [5.784, 6.479, 8.454], [7.687, 3.846, 7.602], [4.573, 2.698, 7.714], [4.962, 7.446, 12.606], [4.604, 6.749, 9.585], [0.469, 8.68, 7.209], [9.09, 5.178, 5.964], [5.2, 7.252, 10.994], [5.279, 3.87, 8.629], [0.797, 5.969, 13.217], [10.352, 9.984, 6.433], [5.365, 3.542, 11.58], [7.983, 0.983, 12.491], [9.738, 0.863, 8.564], [9.786, 5.226, 12.942], [5.798, 6.813, 6.847], [8.695, 5.969, 9.989], [4.536, 1.378, 8.67], [9.944, 0.983, 6.963], [3.575, 8.362, 7.295], [5.919, 6.569, 13.528], [6.461, 5.6, 6.018], [1.293, 1.842, 14.105], [6.073, 9.755, 6.688], [3.194, 2.616, 10.746], [9.519, 5.755, 8.582], [6.605, 8.215, 6.536], [3.15, 3.108, 7.054], [6.627, 10.364, 8.104], [1.504, 2.949, 8.982], [10.481, 7.232, 6.692], [4.786, 0.805, 21.905], [1.184, 7.285, 18.018], [1.284, 7.526, 23.294], [1.281, 8.78, 21.711], [6.358, 0.805, 16.198], [6.532, 4.941, 22.194], [10.057, 7.492, 19.837], [1.286, 6.054, 21.907], [6.532, 3.567, 23.664], [8.28, 8.782, 21.712], [10.033, 4.943, 22.194], [4.785, 2.274, 23.296], [8.362, 9.838, 17.953], [1.306, 3.554, 19.646], [9.928, 0.674, 18.149], [10.024, 4.7, 20.072], [8.283, 6.057, 21.904], [6.666, 5.556, 15.949], [1.268, -0.426, 18.102], [1.287, 3.528, 21.714], [5.249, 7.139, 18.424], [8.231, 1.897, 17.993], [3.038, 6.088, 18.135], [1.262, 8.618, 19.566], [3.108, 0.644, 18.17], [3.035, 1.127, 23.722], [3.033, 3.568, 23.673], [2.676, 1.185, 16.306], [8.273, 3.223, 19.601], [10.029, 1.128, 23.722], [3.035, 6.378, 23.722], [6.484, 4.685, 19.946], [4.801, 1.888, 18.066], [6.565, 5.654, 17.95], [2.766, 2.196, 19.407], [6.533, 8.818, 23.67], [8.284, 0.81, 21.896], [4.784, 6.056, 21.903], [3.057, 9.973, 20.042], [10.031, -0.308, 22.195], [4.766, 3.321, 19.557], [6.532, 6.376, 23.721], [10.033, 6.378, 23.72], [4.79, 8.781, 21.709], [4.781, 3.529, 21.713], [3.033, -0.308, 22.194], [6.53, 9.637, 19.954], [10.251, 2.23, 19.41], [1.282, 0.805, 21.911], [4.669, 8.641, 19.614], [4.785, 7.526, 23.294], [9.997, 10.005, 20.031], [3.034, 8.819, 23.663], [8.283, 2.276, 23.29], [6.544, 0.711, 18.086], [6.527, 2.139, 19.803], [8.284, 3.534, 21.708], [6.538, 1.125, 23.719], [8.283, 7.526, 23.295], [10.032, 3.57, 23.666], [6.536, -0.311, 22.194], [3.292, 6.826, 16.374], [1.372, 4.734, 18.052], [9.991, 6.016, 18.303], [8.4, 8.655, 19.592], [8.333, 4.525, 18.094], [1.283, 2.278, 23.298], [4.673, 9.812, 17.968], [3.034, 4.94, 22.199], [10.028, 8.819, 23.667], [3.096, 4.684, 20.088], [9.937, 6.003, 16.38], [4.684, 4.57, 17.927], [5.502, 8.359, 15.762], [6.921, 5.541, 14.249], [0.973, 7.801, 15.475], [3.367, 7.112, 13.024], [1.328, 1.426, 15.611], [3.004, 7.46, 19.684], [9.558, 10.097, 10.724], [5.182, 9.024, 12.89], [10.522, 1.354, 16.399], [0.256, 7.009, 11.615], [7.989, 7.061, 18.439], [4.662, 2.848, 15.603], [8.845, 3.484, 15.77], [6.678, 3.891, 13.804], [5.934, 9.953, 11.959]]}, "run_times": ["melt and quench of 2 cells with the learned potential PET-MAD, 64 runs (160 atoms): 2,158 to 6,108 s each on 4 vCPUs (AMD EPYC, Intel Xeon).", "r²SCAN relaxation, 128 runs (160 atoms): 242 to 1,417 s each on 16 vCPUs (AMD EPYC, Intel Xeon).", "HSE06 single point, 4 runs (160 atoms): 644 to 973 s each on 16 vCPUs (AMD EPYC, Intel Xeon)."]}